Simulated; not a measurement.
{"material": "amorphous SiO₂/largely crystalline HfO₂ with an oxide layer of 50% Y and 50% Zr", "family": "dipole layers between amorphous silica and largely crystalline hafnia", "design": {"dopant": "Y", "codopant": "Zr", "share": 50}, "added_cations_1e14_per_cm2": {"Y": 3.63, "Zr": 3.63}, "method": "Learned potentials made this structure. NEP89 quenched the two films, and PET-MAD relaxed them, and then, with every mass set to 25 u, melted the middle of the stack at 5000 K, held it at 3200 K for 4.5 ps, cooled it to 1400 K in 9 ps and then to 100 K, and relaxed it. r²SCAN at 500 eV (PAW, Γ point, dipole correction) then relaxed it for up to 12 steps, towards 0.12 eV/Å. Atoms tagged 0 stayed where the potentials put them, and those tagged 2 moved as one body. The undoped stacks' and crystalline oxides' values were calculated beforehand in the DFT code, with the same PAW files. A threshold shift is the vacuum step of a blank, which is the same stack with a layer of HfO₂, less this stack's.", "check_against_measurements": "This method missed its check: for six elements, differences between mean shifts were 0.32 V off, where 0.25 was allowed and predicting no change gives 0.44. That supports a large change's direction, and not its size. The other quantities are unchecked. Measured with Y alone, in other stacks: −0.14 V for 0.1 nm of its oxide, and −0.22 V for 0.7 nm (Zheng et al., IEEE Transactions on Electron Devices, 2022). No measured shift was compared for Zr.", "limits": "There is no silicon channel, gate metal or fixed charge, and the layer was put at the interface by hand. The potentials have no explicit long-range electrostatics. PET-MAD's energies favour large dipoles more than r²SCAN's do, so it probably exaggerates differences between layers. The slab's free faces can set its gap. The melt's height is fixed by an assumed volume for each oxide, which the added thickness mostly repeats.", "note": "This is one small glass. Its step scatters from glass to glass by 0.6 to 1.2 V, depending on the layer, so only the mean of many is a prediction. A state's shares are as the DFT code divides it among the atoms, and another division would give other shares.", "zero_of_the_shifts": "The blank only adds HfO₂ to HfO₂, which should shift nothing, yet its vacuum step lies 0.26 ± 0.05 V from that of the stack with no layer, for an unknown cause. So the zero of these shifts is unsure by about that much, and those from the blank were mostly more negative than the measured ones.", "threshold_shift_of_all_cells_V": {"mean": -0.286, "standard_error": 0.068, "cells": 128, "mean_from_the_stack_with_no_layer": -0.021}, "r2SCAN": {"vacuum_step_hafnia_less_silica_eV": -1.502, "slab_gap_eV": 3.948, "highest_filled_state_shares": {"O": 0.94, "Si": 0.0, "Hf": 0.03, "Y": 0.02, "Zr": 0.01}, "lowest_empty_state_shares": {"O": 0.38, "Si": 0.0, "Hf": 0.61, "Y": 0.0, "Zr": 0.01}, "threshold_shift_V": 0.411, "largest_force_left_eV_per_angstrom": 0.081, "dopants": {"Y": {"effective_coordination_number": 5.07, "oxygen_bond_angstrom": 2.257, "share_of_its_oxygens_on_Si": 0.35, "share_of_its_oxygens_on_Hf": 0.7}, "Zr": {"effective_coordination_number": 4.79, "oxygen_bond_angstrom": 2.06, "share_of_its_oxygens_on_Si": 0.33, "share_of_its_oxygens_on_Hf": 0.62}}, "Si_O_Si_bridges": 42, "oxygens_on_one_Si": 12, "O_O_bonds": 0}, "structure_from_the_learned_potentials": {"cell_angstrom": [10.5, 10.5, 29.0], "elements": "O O O Si O O Si Si O O O O O O Si O O Si Si O O O Si O O Si Si Si Si O O O Si Si O O O O O O O O O Si O Si O O O O O O Si Si Si O Si O Si O Si O O Si O Si Si O O O O O O O Hf Hf O O O Hf O O O Hf O Hf Hf O O O O Hf O Hf O O Hf O Hf O Hf O O Hf O Hf O O O O O O Hf O O O O Hf Hf Hf O O O O O Hf O Hf O O O Hf Hf Hf O O Hf O Hf O O O O O O Y Y O O O O O O Zr O Zr O Zr O O O O O Zr Y Y", "tags": "0101010001001100011110011111000000101000011100110011001110000000111100112121111221111222211111112111122221221222211122112221111212112112212211211111111111111111111111", "positions_angstrom": [[1.491, 1.993, 8.729], [1.762, 4.514, 9.932], [9.067, 2.102, 5.224], [6.792, 8.856, 10.579], [9.126, 8.83, 7.381], [1.803, 2.21, 16.562], [10.117, 4.784, 8.105], [3.852, 3.66, 6.392], [1.049, 8.034, 7.448], [5.423, 8.499, 9.83], [8.272, 7.332, 5.381], [5.706, 0.946, 7.95], [7.528, 2.247, 9.502], [0.468, 10.095, 8.995], [5.2, 6.271, 7.007], [8.322, 10.027, 5.186], [3.523, 3.583, 7.953], [0.769, 0.982, 9.746], [1.045, 5.161, 11.289], [10.146, 6.04, 11.372], [9.519, 8.517, 12.319], [2.605, 4.09, 5.48], [10.39, 8.672, 8.384], [1.713, 0.895, 11.164], [9.38, 4.435, 14.033], [8.833, 2.848, 10.309], [4.791, 2.935, 13.746], [0.378, 3.78, 13.756], [1.323, 4.971, 5.855], [8.034, 4.657, 5.577], [4.728, 7.453, 6.001], [4.507, 6.543, 8.454], [7.152, 0.854, 8.702], [3.943, 8.838, 6.297], [4.344, 7.527, 12.512], [4.949, 4.838, 6.303], [9.604, 4.215, 9.617], [9.481, 3.463, 7.401], [6.614, 1.457, 5.505], [8.233, 0.871, 7.483], [0.058, 4.29, 5.115], [7.386, 10.092, 9.689], [3.469, 2.284, 12.942], [4.092, 7.965, 9.111], [1.112, 4.947, 7.483], [1.286, 8.006, 5.835], [9.901, 1.584, 10.32], [3.513, 2.573, 10.311], [4.82, 10.1, 5.87], [6.773, 6.34, 7.268], [8.46, 3.031, 11.857], [10.161, 7.823, 9.697], [9.26, 3.594, 5.784], [5.319, 1.043, 6.36], [2.538, 3.236, 9.194], [2.931, 7.833, 10.21], [3.278, 1.522, 11.508], [9.29, 6.03, 7.466], [9.034, 8.709, 5.757], [0.013, 8.662, 5.107], [8.076, 6.075, 6.384], [2.578, 8.879, 5.447], [1.52, 6.485, 5.358], [8.101, 0.973, 5.86], [3.686, 10.235, 14.934], [2.853, 7.589, 11.824], [9.399, 7.454, 11.078], [2.102, 6.176, 11.995], [3.565, 8.89, 7.876], [4.25, 2.17, 5.964], [4.262, 0.267, 11.588], [3.245, 4.755, 17.174], [6.77, 5.288, 23.186], [5.489, 9.666, 17.394], [4.058, 5.526, 23.286], [8.724, 5.54, 15.521], [7.964, 0.729, 18.191], [0.894, 10.09, 19.833], [10.344, 0.394, 17.256], [4.174, 1.623, 23.326], [8.082, 0.174, 23.328], [8.309, 9.048, 15.796], [0.154, 7.342, 20.114], [7.786, 8.821, 13.78], [10.207, 6.889, 15.811], [6.839, 7.216, 22.5], [1.275, 3.482, 21.717], [5.136, 7.238, 23.719], [10.355, 3.406, 23.306], [9.29, 8.83, 18.354], [1.454, 4.627, 14.609], [10.497, 4.714, 18.824], [8.414, 2.518, 15.668], [10.375, 8.94, 16.382], [8.262, 1.125, 20.824], [1.43, 6.033, 18.242], [9.432, 8.996, 23.121], [1.958, 4.037, 19.886], [3.353, 5.444, 19.201], [3.529, 6.688, 15.378], [10.373, 2.288, 16.437], [7.898, 7.974, 23.893], [8.185, 6.098, 21.355], [9.048, 5.025, 22.88], [5.565, 1.872, 21.893], [4.794, 9.091, 19.409], [2.588, 2.032, 22.244], [4.768, 5.313, 21.471], [3.268, 9.43, 21.035], [2.203, 4.938, 22.723], [2.852, 10.415, 23.485], [8.357, 8.929, 21.411], [6.26, 3.794, 21.738], [5.309, 2.345, 17.732], [6.819, 8.177, 19.06], [2.581, 6.853, 20.498], [10.131, 6.685, 23.366], [4.047, 8.852, 22.956], [5.171, 4.227, 16.924], [7.438, 9.41, 17.554], [4.505, 3.573, 23.8], [5.366, 10.433, 23.446], [7.893, 3.213, 22.784], [10.329, 4.416, 16.755], [8.864, 5.786, 18.574], [8.689, 7.374, 19.738], [7.113, 3.534, 20.037], [9.259, 1.717, 22.663], [3.865, 7.457, 18.529], [0.08, 0.268, 23.273], [3.218, 9.908, 18.367], [9.846, 0.76, 19.245], [6.702, 0.033, 21.82], [1.822, 8.272, 19.16], [0.604, 9.707, 14.817], [2.751, 7.266, 23.182], [1.561, 0.136, 21.752], [6.539, 9.268, 12.138], [1.167, 6.743, 21.974], [5.672, 8.687, 21.553], [0.231, 1.715, 21.12], [10.345, 4.894, 21.195], [0.709, 8.712, 22.089], [5.796, 0.293, 19.939], [0.805, 3.853, 12.197], [5.495, 6.329, 14.11], [3.807, 8.566, 16.413], [0.137, 2.204, 14.152], [4.447, 2.939, 15.354], [7.825, 6.813, 14.125], [5.112, 4.433, 13.295], [8.63, 0.251, 13.519], [2.315, 8.928, 12.58], [8.117, 2.188, 13.725], [1.649, 8.229, 17.081], [4.44, 9.54, 13.18], [6.112, 1.972, 13.586], [6.643, 1.889, 19.111], [7.806, 7.557, 10.659], [6.64, 5.256, 15.96], [5.196, 4.894, 18.761], [10.055, 2.651, 18.605], [5.835, 8.636, 14.496], [1.776, 5.85, 16.135], [3.592, 1.251, 16.592], [0.339, 10.343, 12.924]]}, "structure_after_r2SCAN": {"cell_angstrom": [10.5, 10.5, 29.0], "elements": "O O O Si O O Si Si O O O O O O Si O O Si Si O O O Si O O Si Si Si Si O O O Si Si O O O O O O O O O Si O Si O O O O O O Si Si Si O Si O Si O Si O O Si O Si Si O O O O O O O Hf Hf O O O Hf O O O Hf O Hf Hf O O O O Hf O Hf O O Hf O Hf O Hf O O Hf O Hf O O O O O O Hf O O O O Hf Hf Hf O O O O O Hf O Hf O O O Hf Hf Hf O O Hf O Hf O O O O O O Y Y O O O O O O Zr O Zr O Zr O O O O O Zr Y Y", "tags": "0101010001001100011110011111000000101000011100110011001110000000111100112121111221111222211111112111122221221222211122112221111212112112212211211111111111111111111111", "positions_angstrom": [[1.491, 1.993, 8.729], [1.766, 4.498, 9.891], [9.067, 2.102, 5.224], [6.78, 8.825, 10.508], [9.126, 8.83, 7.381], [1.732, 2.01, 16.414], [10.117, 4.784, 8.105], [3.852, 3.66, 6.392], [1.049, 8.034, 7.448], [5.395, 8.501, 9.792], [8.272, 7.332, 5.381], [5.706, 0.946, 7.95], [7.496, 2.262, 9.468], [0.446, 10.092, 8.976], [5.2, 6.271, 7.007], [8.322, 10.027, 5.186], [3.523, 3.583, 7.953], [0.739, 0.981, 9.713], [0.998, 5.092, 11.236], [10.1, 5.97, 11.322], [9.479, 8.408, 12.271], [2.605, 4.09, 5.48], [10.39, 8.672, 8.384], [1.677, 0.837, 11.108], [9.342, 4.273, 13.928], [8.809, 2.842, 10.272], [4.754, 2.733, 13.648], [0.323, 3.615, 13.626], [1.323, 4.971, 5.855], [8.034, 4.657, 5.577], [4.728, 7.453, 6.001], [4.507, 6.543, 8.454], [7.152, 0.854, 8.702], [3.943, 8.838, 6.297], [4.318, 7.414, 12.4], [4.949, 4.838, 6.303], [9.598, 4.202, 9.606], [9.481, 3.463, 7.401], [6.614, 1.457, 5.505], [8.233, 0.871, 7.483], [0.058, 4.29, 5.115], [7.396, 10.08, 9.668], [3.412, 2.115, 12.878], [4.063, 7.951, 9.098], [1.112, 4.947, 7.483], [1.286, 8.006, 5.835], [9.865, 1.575, 10.265], [3.508, 2.527, 10.286], [4.82, 10.1, 5.87], [6.773, 6.34, 7.268], [8.396, 2.98, 11.808], [10.176, 7.795, 9.682], [9.26, 3.594, 5.784], [5.319, 1.043, 6.36], [2.543, 3.217, 9.184], [2.879, 7.77, 10.158], [3.253, 1.413, 11.42], [9.29, 6.03, 7.466], [9.034, 8.709, 5.757], [0.013, 8.662, 5.107], [8.076, 6.075, 6.384], [2.578, 8.879, 5.447], [1.52, 6.485, 5.358], [8.101, 0.973, 5.86], [3.655, 10.083, 14.797], [2.811, 7.499, 11.766], [9.365, 7.378, 11.014], [2.04, 6.104, 11.966], [3.565, 8.89, 7.876], [4.25, 2.17, 5.964], [4.225, 0.15, 11.445], [3.203, 4.542, 16.996], [6.65, 4.975, 22.962], [5.408, 9.423, 17.204], [3.938, 5.212, 23.062], [8.664, 5.329, 15.434], [7.899, 0.464, 17.959], [0.793, 9.783, 19.612], [10.294, 0.164, 17.091], [4.055, 1.309, 23.102], [7.962, -0.14, 23.104], [8.288, 8.866, 15.633], [0.038, 7.009, 19.888], [7.753, 8.644, 13.668], [10.148, 6.67, 15.664], [6.72, 6.902, 22.276], [1.156, 3.168, 21.493], [5.017, 6.925, 23.495], [10.236, 3.092, 23.082], [9.198, 8.579, 18.164], [1.431, 4.42, 14.463], [10.415, 4.474, 18.638], [8.343, 2.388, 15.542], [10.324, 8.708, 16.232], [8.159, 0.811, 20.606], [1.369, 5.779, 18.074], [9.313, 8.683, 22.897], [1.87, 3.751, 19.679], [3.286, 5.168, 19.03], [3.491, 6.468, 15.202], [10.314, 2.063, 16.286], [7.779, 7.66, 23.669], [8.066, 5.785, 21.131], [8.929, 4.712, 22.656], [5.446, 1.559, 21.669], [4.701, 8.81, 19.198], [2.469, 1.719, 22.02], [4.649, 4.999, 21.247], [3.153, 9.128, 20.806], [2.084, 4.625, 22.499], [2.733, 10.101, 23.261], [8.238, 8.616, 21.187], [6.14, 3.481, 21.514], [5.218, 2.11, 17.592], [6.725, 7.893, 18.84], [2.484, 6.566, 20.314], [10.012, 6.372, 23.142], [3.928, 8.539, 22.732], [5.116, 4.008, 16.761], [7.345, 9.151, 17.359], [4.386, 3.26, 23.576], [5.246, 10.12, 23.222], [7.774, 2.899, 22.56], [10.312, 4.183, 16.589], [8.776, 5.554, 18.271], [8.572, 7.086, 19.512], [7.041, 3.226, 19.844], [9.14, 1.404, 22.439], [3.775, 7.182, 18.342], [-0.039, -0.046, 23.049], [3.133, 9.647, 18.161], [9.76, 0.492, 19.046], [6.582, -0.281, 21.596], [1.74, 7.974, 18.972], [0.59, 9.535, 14.717], [2.632, 6.952, 22.958], [1.442, -0.177, 21.528], [6.512, 9.204, 12.065], [1.048, 6.43, 21.75], [5.553, 8.373, 21.329], [0.121, 1.407, 20.901], [10.221, 4.572, 20.961], [0.59, 8.399, 21.865], [5.718, -0.002, 19.721], [0.734, 3.738, 12.067], [5.464, 6.146, 13.961], [3.735, 8.357, 16.21], [0.078, 2.033, 14.0], [4.411, 2.706, 15.243], [7.778, 6.635, 14.011], [5.094, 4.225, 13.195], [8.598, 0.11, 13.431], [2.294, 8.84, 12.519], [8.051, 2.027, 13.607], [1.594, 7.956, 16.89], [4.446, 9.442, 13.061], [6.046, 1.735, 13.459], [6.579, 1.598, 18.902], [7.784, 7.516, 10.561], [6.572, 5.075, 15.826], [5.134, 4.615, 18.617], [9.967, 2.408, 18.438], [5.792, 8.464, 14.383], [1.724, 5.652, 15.982], [3.512, 1.033, 16.501], [0.313, 10.241, 12.858]]}, "run_times": ["melt and quench of 2 cells with the learned potential PET-MAD, 64 runs (166 atoms): 2,063 to 6,118 s each on 4 vCPUs (AMD EPYC, Intel Xeon).", "r²SCAN relaxation, 128 runs (166 atoms): 125 to 1,102 s each on 16 vCPUs (AMD EPYC, Intel Xeon).", "HSE06 single point, 4 runs (166 atoms): 423 to 1,475 s each on 16 vCPUs (AMD EPYC, Intel Xeon)."]}